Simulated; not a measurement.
{"fragment": "C2", "formula": "C2", "face": "ε-TaN(10-11)", "about": "Part of a network of reactions for the thermal atomic layer deposition of TaN on itself. The slab was cut from the crystal at rev-vdW-DF2's lattice (a = 5.210, c = 2.913 Å), and is 9.2 Å thick, with its lowest 58% of atoms held and N outermost. In rev-vdW-DF2 it had the lowest surface energy of 12 endings with the film's own formula, of 4 low-index faces that aren't polar, each in its smallest cell. In rev-vdW-DF2's tests of this slab with Cl, CO and an adatom, a finer k-mesh than the energies' moved an energy of adsorption by up to 0.02 eV (0.7%), a wider cell (where the site was the same) by 0.006 eV (0.3%), and more held layers by 0.03 eV (1.1%), where the percentages are of those energies' mean size. Vibrations are taken on a rigid slab, so by the reduced mass the stretch of a bond to one of its N, other than H's, can be a quarter or more too low. The film is taken to be this form of the crystal, though it may grow in another, or be amorphous.", "method": "Plane-wave PAW DFT. rev-vdW-DF2 made the structures and vibrations, from starts that learned potentials proposed, and r²SCAN+rVV10, optB88-vdW and RPBE are single points on those structures. optB88-vdW is close kin to rev-vdW-DF2, so their agreement shows little, and RPBE has no dispersion, so it binds large fragments too weakly. A star marks what is adsorbed. Each fragment is alone in its cell on a clean face, where a film that grows is crowded and rough. Energies are electronic, with no zero-point energy unless they say so. The slab is Ta48N48, with its lowest 56 atoms held, in a cell of 1.12 nm² by 22.5 Å, with a dipole correction. Its k-mesh is 2×2 shifted for structures and 3×3 shifted for energies, which are extrapolated from a Gaussian smearing of 0.2 eV. Each energy had a search for lower electronic states. rev-vdW-DF2's also tested for a magnet, and the other methods have spin only where it found one. Free molecules and solids were relaxed in rev-vdW-DF2 too, in cells and meshes of their own, and each method has one cutoff for them and the slab. Atoms count as bonded within 1.22 times the sum of their covalent radii plus 0.1 Å, and hollows of different stacking aren't told apart. Wavenumbers are with the slab held still, so by the reduced mass the stretch of a bond to one of its atoms is too low, by up to about half where that atom is much the lighter.", "search": "The learned potential PET-MAD relaxed 40 starts, which were made by docking it at random sites. It then tried 16 changes to the lowest. Another learned potential relaxed 48 more starts. DFT relaxed 2 of the proposed structures.", "known_errors": ["Against 9 binding energies of H, O and small molecules on Ru, Rh and Ir, derived from measurements, the mean absolute error was 0.33 eV (29% of the mean size) in rev-vdW-DF2, 0.49 (43%) in r²SCAN+rVV10, 0.33 (29%) in optB88-vdW and 0.29 (25%) in RPBE. In rev-vdW-DF2, all of them were too strong. RPBE's error is mostly that of NH₃ and two alkanes, which it binds too weakly or not at all. In rev-vdW-DF2, 7 differences between them of over 0.2 eV (0.61 on average) were 25% off, and 100% had the right sign. So rev-vdW-DF2 missed our pass mark (0.2 eV and 25%, with differences under 50% off and 85% right in sign). Trends between faces are barely tested. No measured case had a halogen, a precursor or a large ligand, or was on Mo or a compound.", "No measured case had B, Si, P, a bare cluster or a C–C scission, and the error in an energy of formation grows with each atom.", "A random 75 early fragments were searched again, about three times as hard and from another seed. In rev-vdW-DF2 that found a state over 0.1 eV lower (3% of a mean formation energy) in 6 of them, by at most 0.8 eV. The larger ones among them had had about 50 to 65 starts on PET-MAD, where later ones have 112."], "formation_energy_eV": {"reaction": "2 CH4(g) → C2* + 4 H2(g)", "rev-vdW-DF2": 2.41, "r²SCAN+rVV10": 2.63, "optB88-vdW": 2.34, "RPBE": 3.04, "range": "0.70 eV, 27% of their mean size (0.29 eV without RPBE)", "signs": "agree"}, "formation_energy_per_atom_eV": {"rev-vdW-DF2": 1.21, "r²SCAN+rVV10": 1.31, "optB88-vdW": 1.17, "RPBE": 1.52}, "in_rev-vdW-DF2": {"bonded": "C to 3 Ta (×2)", "bonds_to_the_slab_Å": {"C1–Ta(s)": [2.14, 2.48, 2.61], "C2–Ta(s)": [2.21, 2.34, 2.44]}, "own_bonds_Å": {"C1–C2": 1.31}, "bader_charge_e": -1.47, "bader_charges_e": {"C1": -0.71, "C2": -0.76}, "work_function_eV": {"clean": 4.28, "with_it": 4.62}, "d_band_centre_of_the_bonded_atoms_when_clean_eV": 0.9, "largest_move_of_a_slab_atom_Å": 0.16, "wavenumbers_cm-1": "276 354 408 456 535 1515", "poses_and_their_eV_above_it_on_the_structures_mesh": [["C to 3 Ta (×2)", 0.0], ["C to 3 Ta; C to 2 Ta", 0.59]], "structure_Å": "C1 0.00 0.00 0.67; C2 -0.17 -1.29 0.56; Ta(s) 1.45 -0.76 -1.19; Ta(s) -2.00 -0.78 -0.82; Ta(s) 0.16 1.79 -0.49; Ta(s) 0.16 -3.22 -0.48"}, "run_times": ["a search for a fragment's poses with the learned potential PET-MAD (98 atoms): 132 s on 16 vCPUs (Intel Xeon).", "relaxations with a learned potential, and not DFT (98 atoms): 7 s on one shared H100.", "rev-vdW-DF2 relaxation of a slab, 3 runs (96 to 98 atoms): 72 to 383 s each on 16 vCPUs (AMD EPYC, Intel Xeon).", "rev-vdW-DF2 single point on a slab, with a search for lower electronic states, 3 runs (96 to 98 atoms): 37 to 1,609 s each on 16 vCPUs (AMD EPYC, Intel Xeon).", "r²SCAN+rVV10 single point on a slab, with a search for lower electronic states, 2 runs (96 to 98 atoms): 267 to 507 s each on 16 vCPUs (AMD EPYC, Intel Xeon).", "optB88-vdW single point on a slab, with a search for lower electronic states, 2 runs (96 to 98 atoms): 66 to 91 s each on 16 vCPUs (AMD EPYC).", "RPBE single point on a slab, with a search for lower electronic states, 2 runs (96 to 98 atoms): 85 to 134 s each on 16 vCPUs (AMD EPYC, Intel Xeon).", "rev-vdW-DF2 force constants of an adsorbate by finite differences in the DFT code (98 atoms): 504 s on 16 vCPUs (Intel Xeon)."]}